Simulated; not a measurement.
{"series": "Core levels of the products of the adsorption of compounds of Ti on Ir(111), with a quarter layer of O in fcc hollows (2×2)", "what_changes": "the ligands", "about": "These values are gathered from the members' own records, and the series may have further members that aren't given here. A pair of members is compared in the methods that have both. The methods disagree on it if two put it in opposite orders, each by more than any stated margin, and it's otherwise too close to tell if one is within that margin. Signs are counted likewise. A percentage is null where the mean size is within the margin. Agreement between methods doesn't show that they're right.", "quantities": [{"quantity": "Ti 2p3/2 binding energy from the Fermi level, in eV", "methods_and_checks": ["Plane-wave PAW DFT in VASP 6.6.1, as the difference of total energies with and without a core hole, corrected on a surface for the hole's periodic images. Each functional takes the same structure, which r²SCAN+rVV10 in our DFT code relaxed, mostly from a learned potential's proposal. Each element's binding energies are tied to one measured line, so the functionals' agreement on their size shows little, and it's their changes between members that test them. The runs have a frozen core, and on our test molecules r²SCAN's 2p shifts of Al, Si, P and S were on average 6 to 7% larger than all-electron PySCF's, by up to 0.6 eV, and some metals' were off by as large a share or more. A small shift whose initial- and final-state parts nearly cancel can be off by a larger one. A member with unlike atoms of an element gives the sort that its note names. Unless the quantity names an element, that atom can be of another element from one member to the next, as the one that binds comes first. Outside metals each face has its own zero, its vacuum level, so a change of binding energy between faces includes that of their potentials, and spectra wouldn't show it as it stands. Members can differ in their site and coverage, and their own records have the known errors."], "members": [{"member": "TiBr4", "note": "2p3/2 of Ti in Br3Ti, bonded to 3 Br, and to 2 O of the surface; its own record has a doubt; its sort is unchecked against measurements. The runs have no spin, and for such a Ti cases with and without spin compare poorly.", "RPBE": 455.21, "PBEsol": 455.17}, {"member": "TiI4", "note": "The runs have no spin, and for such a Ti cases with and without spin compare poorly.", "RPBE": 455.0, "PBEsol": 454.97}]}, {"quantity": "shift of the named atom's line from the free molecule's, in eV", "methods_and_checks": ["Plane-wave PAW DFT in VASP 6.6.1, as the difference of total energies with and without a core hole, corrected on a surface for the hole's periodic images. Each functional takes the same structure, which r²SCAN+rVV10 in our DFT code relaxed, mostly from a learned potential's proposal. Each element's binding energies are tied to one measured line, so the functionals' agreement on their size shows little, and it's their changes between members that test them. The runs have a frozen core, and on our test molecules r²SCAN's 2p shifts of Al, Si, P and S were on average 6 to 7% larger than all-electron PySCF's, by up to 0.6 eV, and some metals' were off by as large a share or more. A small shift whose initial- and final-state parts nearly cancel can be off by a larger one. A member with unlike atoms of an element gives the sort that its note names. Unless the quantity names an element, that atom can be of another element from one member to the next, as the one that binds comes first. Outside metals each face has its own zero, its vacuum level, so a change of binding energy between faces includes that of their potentials, and spectra wouldn't show it as it stands. Members can differ in their site and coverage, and their own records have the known errors."], "members": [{"member": "TiBr4", "note": "2p3/2 of Ti in Br3Ti, bonded to 3 Br, and to 2 O of the surface; counted from free TiBr4's Ti bonded to 4 Br; its own record has a doubt; its sort is unchecked against measurements. The runs have no spin, and for such a Ti cases with and without spin compare poorly.", "RPBE": -3.06, "PBEsol": -2.86}, {"member": "TiI4", "note": "The runs have no spin, and for such a Ti cases with and without spin compare poorly.", "PBEsol": -2.12}]}, {"quantity": "shift from the substrate's own line, of a surface atom that the species has changed, in eV", "methods_and_checks": ["Plane-wave PAW DFT in VASP 6.6.1, as the difference of total energies with and without a core hole, corrected on a surface for the hole's periodic images. Each functional takes the same structure, which r²SCAN+rVV10 in our DFT code relaxed, mostly from a learned potential's proposal. Each element's binding energies are tied to one measured line, so the functionals' agreement on their size shows little, and it's their changes between members that test them. The runs have a frozen core, and on our test molecules r²SCAN's 2p shifts of Al, Si, P and S were on average 6 to 7% larger than all-electron PySCF's, by up to 0.6 eV, and some metals' were off by as large a share or more. A small shift whose initial- and final-state parts nearly cancel can be off by a larger one. A member with unlike atoms of an element gives the sort that its note names. Unless the quantity names an element, that atom can be of another element from one member to the next, as the one that binds comes first. Outside metals each face has its own zero, its vacuum level, so a change of binding energy between faces includes that of their potentials, and spectra wouldn't show it as it stands. Members can differ in their site and coverage, and their own records have the known errors."], "members": [{"member": "TiBr4", "note": "4f7/2 of surface Ir bonded to 9 Ir, and to Br of the species; its sort is unchecked against measurements", "r²SCAN": -0.33, "RPBE": -0.32, "PBEsol": -0.31}, {"member": "TiI4", "note": "4f7/2 of surface Ir bonded to O and 9 Ir, and to Ti of the species; its sort is unchecked against measurements", "r²SCAN": -0.18, "RPBE": -0.17, "PBEsol": -0.17}], "agreement": {"margin": 0.1, "all methods": {"on_each_member's_sign": {"agree": 2, "disagree": 0}, "on_each_pair's_order": {"agree": 1, "disagree": 0}}, "RPBE against r²SCAN": {"on_each_member's_sign": {"agree": 2, "disagree": 0}, "on_each_pair's_order": {"agree": 1, "disagree": 0}, "mean_difference": 0.01, "mean_absolute_difference_as_percent_of_the_mean_size": 3.9, "mean_absolute_difference_in_changes_between_members_as_percent_of_their_mean_size": 0.0}, "PBEsol against r²SCAN": {"on_each_member's_sign": {"agree": 2, "disagree": 0}, "on_each_pair's_order": {"agree": 1, "disagree": 0}, "mean_difference": 0.015, "mean_absolute_difference_as_percent_of_the_mean_size": 5.9, "mean_absolute_difference_in_changes_between_members_as_percent_of_their_mean_size": 6.7}}}]}